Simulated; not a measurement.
{"formula": "Tl4AgPu3S8", "space_group": "R-3m", "property": "Bader charges", "method": {"name": "r²SCAN+rVV10, with Bader's analysis of the density", "program": "our DFT code", "known_error": "In our tests on over 100 crystals, our DFT code's and VASP's mean charges of an element differed by 0.01 e in the median, and by about 0.3 e at most, in perchlorates, where our DFT code's match a calculation with all the electrons."}, "notes": ["Sites are numbered by element in the order of the structure's list, and are given only where an element's atoms differ by 0.05 e or more.", "A Bader charge is not an oxidation state: in a salt it's usually smaller, and in an alloy it also counts how the atoms share the space.", "Our own script averages the atoms' charges, and gives any maximum of the density on a bond between two like atoms of a non-metal or metalloid to those atoms.", "Electrons between the atoms, as in an electride, count as an atom's unless the density has a maximum there.", "The values leave out spin–orbit coupling.", "The remaining notes are on the crystal's structure and ground state.", "A partly filled 5f shell has several states in r²SCAN, and a calculation can end in one that is up to 0.1 eV per atom above the lowest, with another gap and another ranking of the magnetic orders.", "r²SCAN puts the filled 5f levels of plutonium too high and the empty ones too low, which can close a gap, and then makes its magnetic order unreliable.", "r²SCAN+rVV10 can give a metal moments that are too large, or that the real one lacks, and can choose the wrong order."], "caution": "The crystal's structure or ground state is in some doubt; see the notes after the results.", "values": {"mean_charges_e": {"Tl": 0.6, "Ag": 0.51, "Pu": 1.9, "S": -1.08}, "charges_of_unlike_sites_e": {"Tl1": 0.56, "Tl2": 0.61, "S1": -1.14, "S2": -1.05}, "mean_basin_volumes_Å3": {"Tl": 29.2, "Ag": 19.1, "Pu": 19.3, "S": 26.9}}, "structure": {"cell": {"a": 8.002, "c": 22.145}, "sites": [["Tl", "3a", 0, 0, 0], ["Tl", "9e", 0.5, 0, 0], ["Ag", "3b", 0, 0, 0.5], ["Pu", "9d", 0.5, 0, 0.5], ["S", "6c", 0, 0, 0.2348], ["S", "18h", 0.1627, 0.8373, 0.1]], "relaxed_in": "r²SCAN+rVV10", "starting_structure": "a calculated one from the Alexandria database"}, "ground_state": {"method": "r²SCAN+rVV10", "program": "our DFT code", "energy_above_hull_meV_per_atom": 41, "magnetic_order": "ferromagnetic", "kind_of_order_is_decided_in_this_method": false}, "notes_on_the_results": {"notes": ["The remaining notes are on the crystal's structure and ground state.", "The ground state's moments on plutonium are the spins alone, without the orbital moments that spin–orbit coupling brings. The real moments on plutonium, and their order, may be quite different, or they may vanish.", "The magnetic order is undecided, since the lowest states are too close to rank with confidence.", "Spin–orbit coupling takes the ground state's density of states at the Fermi level from 0.56 to 0.71 per eV per atom. So large a change may come from a sharp peak, and is then unreliable."]}, "run_times": {"this_property": ["Our DFT code, r²SCAN+rVV10 single point with Bader charges (16 atoms, 784 k-points, spin-polarised): 7.2 min on 32 vCPUs (Intel Xeon)."]}}